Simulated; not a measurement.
{"formula": "ScNi4Au", "space_group": "F-43m", "property": "optical response and colour of a metal", "method": {"name": "r²SCAN", "program": "dft", "known_error": "In our tests on 21 metals, its reflectance near 633 nm missed the measured one by 4 percentage points in the median, but by 19 to 28 in copper, TiN and AuAl₂, and in an earlier test by 38 in VN."}, "notes": ["The spectrum is that of independent particles, without local fields or spin–orbit coupling. The free electrons' damping isn't calculated, but taken as 0.1 eV. The transitions between bands are smeared by 0.1 eV, and their lifetimes, which would smooth peaks and dips, are left out.", "A reflectance is a flat surface's at normal incidence, and the colour is that of its mirror reflection in daylight. They and ε are means over polarisations. The film is free-standing and has that mean ε, and the sunlight is AM1.5G. The sphere is far smaller than the wavelength, and a value for a range is a mean over photon energy. The dip is the lowest clear local minimum from 390 to 750 nm, and its place is only rough.", "These are the figures of the magnetic order that is given, and can change much with that order. The plasma energy and colour can be far off if the moments are false.", "The lowest plasmon is taken as the first energy at which ε₁ rises through zero with an ε₂ under 2, or under 5 if that zero is sharp. The strongest peak of energy loss can lie far higher. Over 8 eV ε₁ often grazes zero, so the plasmon can be many eV wide, and another zero could have counted. Its energy hasn't been tested against measurement."], "caution": "The crystal's structure or ground state is in some doubt; see the notes after the results.", "structure": {"cell": {"a": 6.764}, "sites": [["Sc", "4a", 0, 0, 0], ["Ni", "16e", 0.6246, 0.6246, 0.6246], ["Au", "4c", 0.25, 0.25, 0.25]], "relaxed_in": "r²SCAN", "starting_structure": "a calculated one from the Materials Project"}, "values": {"unscreened_plasma_energy_of_free_electrons_eV": 3.35, "lowest_plasmon_eV": 10.82, "interband_onset_eV": null, "reflectance_percent": {"450 nm": 53, "550 nm": 62, "633 nm": 69, "650 nm": 69}, "permittivity_at_633_nm": {"ε1": -13, "ε2": 23}, "dip_in_reflectance": {"wavelength_nm": 410, "reflectance_percent": 42}, "interband_ε2": {"0.5 eV": 77, "0.75 eV": 56, "1 eV": 60, "1.25 eV": 47, "1.5 eV": 38, "2 eV": 21, "3 eV": 10, "5 eV": 7.4}, "plasmonic_quality_−ε1/ε2_at_633_nm": 0.59, "colour_CIELAB": {"L*": 83, "a*": 1, "b*": 10, "C*": 10}, "sunlight_absorbed_by_an_opaque_piece_percent": 36, "daylight_through_a_10_nm_film_percent": 25, "absorption_of_a_small_sphere_in_water_um2_per_um3": {"400 to 700 nm": 19, "700 to 1350 nm": 3.4}, "mean_interband_ε2_from_800_to_2500_nm": 54}, "ground_state": {"method": "r²SCAN", "program": "dft", "energy_above_hull_meV_per_atom": 0, "magnetic_order": "ferromagnetic", "kind_of_order_is_decided_in_this_method": false}, "notes_on_the_results": {"notes": ["The mean ε₁ first rises through zero at 0.64 eV, but with an ε₂ of 62 that is too damped to count as a plasmon. The lowest zero that is sharp, or has little loss, is the plasmon at 10.82 eV.", "Up to 8 eV, the mean ε₂ of the transitions between bands has a local peak of 14 at 3.8 eV. It is already over 1 at 0.3 eV, the lowest energy that is looked at, so no onset is given. A clear window, in which it stays under 1 just above the plasmon, is looked for only where the plasmon lies under 5 eV.", "Between 0.5 and 5 eV, a small sphere of it in water absorbs with its most prominent peak at 2.84 eV, where its cross-section for each volume is 33 μm² per μm³ and ε is −2.3 + 9.2i. By 5 eV that cross-section has risen further, to 69. The sphere's plasmon needs ε₁ near −3.5 and a small ε₂.", "The remaining notes are on the crystal's structure and ground state.", "The magnetic order is undecided, since the lowest states are too close to rank with confidence. DFT often gives a metal weak moments that the real one lacks, so this one's may not be real."]}, "run_times": {"this_property": ["r²SCAN single point with independent-particle optics (6 atoms, 11×11×11 k-mesh, 51 empty bands, spin-polarised): 4.7 min on 4 vCPUs (AMD EPYC)."]}}